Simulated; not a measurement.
{"formula": "K4Na2Si6O15", "space_group": "C2/c", "property": "point defect", "of": {"defect": "O vacancy", "site": ["O", "8f", 0.1441, 0.1144, 0.6194]}, "method": {"name": "HSE06 supercell at one k-point, with the atoms held where r²SCAN left them after a search in PBEsol, and corrected for its size", "program": "VASP 6.6.1, with our DFT code for the band gap and the permittivities, and pydefect 0.10.1 for the correction", "known_error": "Seven anion vacancies' levels were 0.5 eV from measured ones on average."}, "notes": ["Only the nearest neighbours are listed, so longer bonds may be left out.", "The remaining notes are on the crystal's structure and ground state.", "The gap in r²SCAN is typically 20 to 30% too narrow, by our tests."], "caution": "Some of these results are doubtful; see the notes after them.", "structure": {"cell": {"a": 19.759, "b": 7.329, "c": 12.685, "beta": 117.91}, "sites": [["K", "8f", 0.0634, 0.1257, 0.1686], ["K", "8f", 0.2479, 0.3167, 0.1634], ["Na", "8f", 0.0813, 0.4121, 0.5904], ["Si", "8f", 0.0665, 0.2463, 0.887], ["Si", "8f", 0.1507, 0.1076, 0.5007], ["Si", "8f", 0.1746, 0.4531, 0.3856], ["O", "4e", 0, 0.7249, 0.25], ["O", "8f", 0.0422, 0.3157, 0.9815], ["O", "8f", 0.0867, 0.0254, 0.8961], ["O", "8f", 0.1321, 0.3089, 0.435], ["O", "8f", 0.1441, 0.1144, 0.6194], ["O", "8f", 0.1457, 0.3434, 0.9021], ["O", "8f", 0.1596, 0.4164, 0.2545], ["O", "8f", 0.234, 0.04, 0.5144]], "relaxed_in": "r²SCAN", "starting_structure": "a measured one from the Crystallography Open Database"}, "values": {"host_band_gap_eV": 5.99, "stable_charges": [2, 0], "further_charges_may_be_stable": true, "transition_levels": [{"charges": "+2/0", "above_valence_band_eV": 3.13, "below_conduction_band_eV": 2.86}]}, "ground_state": {"method": "r²SCAN", "program": "our DFT code", "energy_above_hull_meV_per_atom": 4, "magnetic_order": "none"}, "notes_on_the_results": {"notes": ["Charges from +2 to 0 were calculated, in a supercell of 108 atoms whose images lie 10.5 Å apart. There, at one mean-value k-point, away from Γ, VASP relaxed eight defect structures with PBEsol, and then, with r²SCAN, the best at each charge that the defect held. A relaxation stops, often at its first step in the second functional, once it is predicted to gain under 4 meV more in the first or 8 meV in the second, and that gain is counted. One that runs out of steps may have up to 50 meV left. The size correction (after Kumagai and Oba) uses a static permittivity of 5.1 to 6.9 by axis. Of three sites it is on the one that is lowest at a charge of +2, by 2.94 and 3.83 eV in PBEsol. Its other charges were started only there, and on another site its levels may differ. Of the eight sites that O has, only three were calculated.", "VASP then ran HSE06 on three of the defect's structures and on the perfect cell, with the atoms held. Those are the states that were stable in r²SCAN or might become so, and the hybrid hasn't tested any other charge. The valence-band top is the perfect cell's highest level, moved by r²SCAN's step from its k-point to the true top, and the gap of 6.0 eV is HSE06's by our DFT code.", "As the Fermi level rises through the gap, the defect's charge goes from +2 to 0. (+2/0) lies 3.13 eV above the valence-band top and 2.86 eV below the conduction-band bottom. It takes more than one electron at once (negative U), and there the charge +1 lies 0.48 eV higher. No negative state was found to be stable in the gap.", "Counting from the valence-band top, the study from r²SCAN's energies, in the same gap, has (+2/0) at 3.05 eV.", "At a charge of +2, one O atom nearby moves 1.5 Å, to lie between two empty sites, and then has 2 Si at 1.68 Å, while one other O atom moves 0.9 Å towards the site. At a charge of 0, its nearest Si (at first 1.57 Å away) moves about 0.2 Å inwards.", "No run was made at a negative charge, since the search stops where PBEsol shows no level of the defect's own for more electrons, so such a state isn't ruled out.", "HSE06 often makes so wide a gap too narrow, by a few tenths of an eV or, in the widest, by over 2 eV, so levels may lie further from one edge or both than is given, and one just inside the true gap may be missed."]}, "run_times": {"this_property": ["Our DFT code, r²SCAN single point (54 atoms, 16 k-points): 23 s on 4 vCPUs (AMD EPYC).", "Our DFT code, HSE06 single point with band energies (54 atoms, 12 k-points, bands at 2 k-points): 6.3 min on 32 vCPUs (Intel Xeon).", "Our DFT code, r²SCAN single point with band energies (54 atoms, 30 k-points, bands at 4 k-points): 27 s on 4 vCPUs (Intel Xeon 6975P-C).", "Our DFT code, r²SCAN DFPT Γ-point phonons, permittivity and Born charges with their ground state (54 atoms, 16 k-points, further k-points of its own for the field's response): 2.1 min on 16 vCPUs (AMD EPYC).", "pydefect, finite-size charge corrections, 10 runs: 2 to 3 s each on 4 vCPUs (AMD EPYC), summing to 27 s.", "Its runs, timed or not, include those on the perfect crystal, and the semilocal search for the defect's structures."]}}